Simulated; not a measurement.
{"defect": "a dangling bond on Si, backed by two Si and one Ge (a centre of the Pb family)", "passivant": "H", "place": "0.9 Å into the Si₀.₇₅Ge₀.₂₅ from interface 1, strained Si₀.₇₅Ge₀.₂₅(001) under SiO₂", "stack": "SiO₂ on strained Si₀.₇₅Ge₀.₂₅(001)", "series": ["one dangling bond's passivants (at H106, a dangling bond on Si, backed by two Si and one Ge (a centre of the Pb family)) in a stack of SiO₂ on strained Si₀.₇₅Ge₀.₂₅(001), by the passivant", "H on the dangling bonds in a stack of SiO₂ on strained Si₀.₇₅Ge₀.₂₅(001)", "H, at the dangling bond that H106 leaves in a stack of SiO₂ on Si(001) (model 3), and in stacks of the same bonding, by the channel's share of Ge"], "model": "The clean cell has 208 atoms and is 10.9 × 10.9 Å in the plane. It repeats 18 Å of Si₀.₇₅Ge₀.₂₅ and 12 Å of amorphous SiO₂, with no vacuum. In the plane the Si₀.₇₅Ge₀.₂₅ has r²SCAN's lattice constant of Si (a = 5.444 Å). The alloy is ordered, but its atoms that bond to the film's anions are all Si, and so are those that bear H. Its band edges are those of a 16-atom cell of another order, which in r²SCAN lay within 0.06 eV (about 10% of the gap) of the mean of six random 64-atom ones. The film is one small, fully bonded network of about 2.2 g/cm³, which stands in for the glass. The channel's atoms with one, two and three bonds to O number 2, 5 and 2 at interface 1, and 2, 5 and 0 at interface 2. The cell has the bonds of a model of SiO₂ on Si(001). That is one of 48 networks that were annealed by switching bonds under a model of springs, with six H atoms on chosen sorts of site. The learned potential PET-MAD relaxed the lowest, and r²SCAN chose among eight for a low energy, a clean gap, a small field in the channel and a usual density. The cell was aged until 47 anneals and pushes with PET-MAD proposed nothing that r²SCAN put 0.01 eV lower. r²SCAN then relaxed its atoms and its period. A real interface has many local structures, and this is only one. The disorder of so small a cell leaves a built-in field of about 0.5 V/nm in the film, in HSE06, which shifts its levels with depth. The alloy's order has two planes of pure Si and two of half Ge in turn, which a trend with depth will follow. The three planes beside interface 2 have no Ge.", "method": "Plane-wave PAW DFT in our DFT code, with waves that fade out about a cutoff of 510 eV and end at 561, the one k-point (¼, ¼, ¼) and 0.01 eV of Gaussian smearing. The meta-GGA r²SCAN and the screened hybrid HSE06 each relaxed all the atoms, at a fixed lattice. The learned potential PET-MAD, which knows no charge, relaxed 10 starts of the bare defect and 12 with the passivant, and proposed their forms. Rough neutral single points, and then the relaxed states' orbitals, suggested which charges could be stable with the Fermi level between about -1.6 and 2.5 eV on HSE06's scale below. No charge past ±4 was tried, nor past ±2 in a cell that differs from the clean one only by an O atom or an added H. r²SCAN relaxed the likeliest forms, and any that were built by rule, with the charge +1, 0 or −1 when bare and 0 with the passivant. In each charge that the passivated one held, it also relaxed any new form among the lowest two that another learned potential found from those forms and 32 or more distortions. HSE06 relaxed the lowest of them, and further starts. Each charge's lowest state was then solved again with a free spin and a search for lower electronic states. A charge counts only if it stays at the defect, and its periodic images are removed by this study's own solution of Komsa and Pasquarello's model for layered dielectrics. The single points are only of the charges that HSE06 holds. So small a cell can't show a shallow level. A layer's band edges are calculated apart, in the same functional on a k-mesh, and lined up by the potential at its inner atoms. They are the bulk material's, and lack a thin layer's confinement, though a monolayer's are those of the lone sheet. A crystal's have r²SCAN's shift from spin–orbit coupling, which nothing else has, and a glass's lie in the tails of its bands. No energy has vibrations or temperature.", "known_errors": "Against 10 measured activation energies of H₂'s reaction with dangling bonds and of the H's loss, with zero-point terms, HSE06 was 0.35 eV off on average (16% of their size). That missed our marks, but beat predicting no change between like cases. The others' mean misses were: HISS 0.36 eV (17%), r²SCAN 0.39 eV (18%). At the Si and Ge of a channel, its barriers counted from H₂ in the gas were on average 0.33 eV too low (21%), and its energies to free an H atom 0.48 eV too high (18%). Some of the measured barriers count from H₂ dissolved in the oxide, which could move that first error by 0.1 eV (6%) either way. Those are all in Si, SiGe, SiC or SiO₂, and no other material's, passivant's or step's energy was checked. r²SCAN's anharmonic X–H stretches were on average 2.6% from 12 measured ones, some of them on free surfaces. That failed our check, as it did no better between like cases than predicting no change. Against 10 measured levels of dangling bonds at Si and SiC under SiO₂, HSE06 was 0.58 eV off on average (28% of the gap). That failed our check, as it did no better between like cases than predicting no change. On Si its +1/0 levels were on average 0.31 eV too low (28%), and its 0/−1 levels 0.13 eV too high (12%). On SiC those of a C adatom over a second-layer C, which may not be the measured centre, were 2.01 eV too high (62%). Against 46 measured levels of main-group defects in bulk crystals, placed in the middle of such stacks' channels, HSE06 gave a value for 43, and was 0.13 eV off on average (7% of the gap). That missed our marks, but beat predicting no change between like cases. Against 24 measured levels of transition metals placed likewise, HSE06 was 0.18 eV off on average (13% of the gap). That passed our check. Against 9 measured levels in insulators, which are less surely assigned, HSE06 gave a value for 7, and was 0.54 eV off on average (8% of the insulator's calculated gap), mostly too low. That missed our marks, but beat predicting no change between like cases. Against 36 measured valence offsets at insulators, HSE06 was 0.73 eV off on average (36% of their size), mostly too low. That missed our marks, but beat predicting no change between like cases. HSE06's isotropic hyperfine couplings were a median of 22% from 9 measured ones. That missed our marks, but beat predicting no change between like cases. A 4×4 k-mesh moved r²SCAN's formation energies of seven defects by up to 0.03 eV (about 1%) in a stack on Si that is 12 Å wide, and a Si vacancy's by 0.18 eV (about 5%) in one of 11 Å. The search for forms had one round unless the method says two, and it can miss a lower one, above all in a glass. After one round, a harder search put some charge over 0.1 eV lower in r²SCAN in 18 of 70 random defects, by 0.55 eV on average (19% of those formation energies) and up to 1.3. After two, a third round did so in 8 of 50 others, by 0.47 eV on average (23% of those formation energies) and up to 1.0. A state with fewer than two unpaired electrons had our DFT code's light search for lower electronic states, and its standard one lowered none of 180 such states. In 139 defects, VASP's r²SCAN levels on the same structures differed by 0.02 eV on average (0.8% of the first layer's HSE06 gap). In 73 cases drawn at random, a wider search from another seed found a passivated form over 0.1 eV lower in r²SCAN for 21, by up to 3.44 eV (74% of its binding energy). In 69 cases, VASP's r²SCAN binding energy on the same structures differed by 0.03 eV on average (0.5%).", "notes": ["The passivated site is the clean stack's own, which was built round this H.", "In each charge the search preferred forms in which the passivant stays as a cap on that atom. One with other bonds can be lower.", "The lone interstitial: In HSE06's charge +1 it brings the new bonds Si55–H209 and Ge61–H209. In HSE06's charge −1 it brings the new bond Si64–H209.", "Bare: At a level outside the gap of Si₀.₇₅Ge₀.₂₅, one of the two charges would in time give its carrier to those bands. It stays at the defect here, since this thin cell's gap is wider or its own atoms hold it.", "With the passivant: No other charge was run, as no form had an orbital at the defect that could take one in that range. This cell can't show a shallow level."], "conventions": "Edges, levels and orbitals count from each functional's own valence edge of Si₀.₇₅Ge₀.₂₅, where that layer comes nearest to the bare defect, though a lone interstitial inside that layer counts from the edge at its own place. A built-in field makes that edge vary with depth, which moves any energy that changes the charge. A binding energy is what it takes to remove the passivant, and a reaction energy is negative where passivation gives energy off. An energy at an edge or at mid-gap has the Fermi level there in Si₀.₇₅Ge₀.₂₅, and each defect in its lowest held charge. Atoms keep their numbers in the clean stack, added ones follow those, and z runs across the layers. Each near atom is at its periodic image nearest the defect, so a bond may cross the cell's edge. An IAO charge is an atom's charge in our DFT code's intrinsic atomic orbitals.", "band_edges_eV": {"HSE06": {"Si₀.₇₅Ge₀.₂₅": {"valence": 0.0, "conduction": 0.91}, "amorphous SiO₂": {"valence": -3.75, "conduction": 3.73}}, "HISS": {"Si₀.₇₅Ge₀.₂₅": {"valence": 0.0, "conduction": 1.17}, "amorphous SiO₂": {"valence": -4.27, "conduction": 4.28}}, "TASK": {"Si₀.₇₅Ge₀.₂₅": {"valence": 0.0, "conduction": 0.84}, "amorphous SiO₂": {"valence": -3.57, "conduction": 4.93}}, "r²SCAN": {"Si₀.₇₅Ge₀.₂₅": {"valence": 0.0, "conduction": 0.57}, "amorphous SiO₂": {"valence": -3.15, "conduction": 3.22}}, "G₀W₀ from HSE06, in the bulk crystal, on HSE06's scale, with no like correction to the defect's levels": {"known_error": "G₀W₀'s edges aren't shown to be better than the hybrids'. It has no vertex terms or vibrations, its gap of Si is 1.41 eV, or 26% over the 1.12 measured at room temperature, and a start from r²SCAN made seven crystals' gaps 6 to 15% narrower.", "Si₀.₇₅Ge₀.₂₅": {"valence": -0.55, "conduction": 0.63}}}, "binding_energy_eV": {"against a free H atom": {"with both in charge 0": {"HSE06": 3.43, "HISS": 3.51, "r²SCAN": 3.44}, "at the valence edge": {"HSE06": 3.43, "HISS": 3.51, "r²SCAN": 3.44}, "at mid-gap": {"HSE06": 3.43, "HISS": 3.51, "r²SCAN": 3.44}, "at the conduction edge": {"HSE06": 3.08, "HISS": 3.22, "r²SCAN": 3.21}}, "against interstitial H, as found at one place 8.3 Å into the Si₀.₇₅Ge₀.₂₅": {"at the valence edge, where HSE06 gives that the charge +1": {"HSE06": 2.27, "r²SCAN": 2.39}, "at mid-gap, where HSE06 gives that the charge −1": {"HSE06": 2.73, "r²SCAN": 2.6}, "at the conduction edge, where HSE06 gives that the charge −1": {"HSE06": 1.92, "r²SCAN": 2.08}}}, "reaction_energy_at_mid-gap_eV": {"exchanging atoms with H₂ molecules": {"HSE06": -1.17, "HISS": -1.24, "r²SCAN": -1.11}}, "effect on the gap of Si₀.₇₅Ge₀.₂₅": {"bare, it has a deep level in the gap; with the passivant, it is neutral across the gap": ["HSE06", "HISS", "r²SCAN"]}, "lowest_held_charges_as_the_Fermi_level_rises_through_that_gap": {"bare": {"HSE06": ["0", "−1"], "HISS": ["0", "−1"], "TASK": ["0", "−1"], "r²SCAN": ["0", "−1"]}, "passivated": {"HSE06": ["0"], "HISS": ["0"], "r²SCAN": ["0"]}}, "charge_transition_levels_eV": {"bare": {"+1/0": {"HSE06": -0.21, "HISS": -0.15, "TASK": -0.48, "r²SCAN": -0.28}, "0/−1": {"HSE06": 0.56, "HISS": 0.89, "TASK": 0.33, "r²SCAN": 0.33}}, "passivated": "No deep level was found."}, "agreement_of_the_functionals": {"spread_of_the_binding_energy_at_mid-gap": "0.08 eV, or 2% of HSE06's binding energy", "all_give_the_reaction_with_the_elements_one_sign": true, "all_give_one_effect_on_the_gap": true}, "bare_at_mid-gap_in_HSE06": [{"charge": "0", "net_spin_moment_mu_B": 1, "atoms": [{"atom": "Si100", "bonds_angstrom": {"Si105": 2.298, "Si92": 2.308, "Ge93": 2.385}, "bond_angles_degrees": [100.2, 113.1, 114.7], "iao_charge": -0.05, "iao_charge_in_the_clean_stack": 0.06}], "largest_move_of_a_host_atom_angstrom": {"within 5 Å": 0.05, "beyond": 0.02}, "hirshfeld_spins": {"Si100": 0.57}, "hyperfine_couplings_MHz": [{"atom": "Si100", "isotope": "Si-29", "isotropic": -293.4, "principal_values": [-430.7, -225.6, -224.0]}, {"atom": "Si84", "isotope": "Si-29", "isotropic": -26.8, "principal_values": [-37.5, -21.8, -21.2]}, {"atom": "Si105", "isotope": "Si-29", "isotropic": 18.1, "principal_values": [7.5, 22.1, 24.6]}, {"atom": "Ge103", "isotope": "Ge-73", "isotropic": -15.3, "principal_values": [-20.8, -12.8, -12.3]}], "localised_orbitals": [{"eV": 0.99, "spin": "down", "filling": 0.0, "share_on_the_near_atoms": 0.78, "largest_shares": {"Si100": 0.43}}], "included_correction_for_periodic_images_eV": 0.0}], "passivated_in_HSE06": [{"charge": "0", "net_spin_moment_mu_B": 0, "atoms": [{"atom": "Si100", "bonds_angstrom": {"H106": 1.487, "Si105": 2.304, "Si92": 2.32, "Ge93": 2.398}, "bond_angles_degrees": [100.0, 108.5, 110.1, 111.1, 112.1, 114.5], "iao_charge": 0.06, "iao_charge_in_the_clean_stack": 0.06}, {"atom": "H106", "bonds_angstrom": {"Si100": 1.487}, "iao_charge": -0.06, "iao_charge_in_the_clean_stack": -0.06}], "distances_across_the_defect_angstrom": {"Si100–H106": 1.49}, "largest_move_of_a_host_atom_angstrom": {"within 5 Å": 0.0, "beyond": 0.01}, "included_correction_for_periodic_images_eV": 0.0, "near_atoms_angstrom": {"H106": [-0.47, 0.46, 0.35], "Si100": [0.47, -0.46, -0.35], "Si105": [1.84, -1.5, 1.18], "Si92": [-0.69, -1.91, -1.74], "Ge93": [2.08, 0.84, -1.54], "O174": [2.43, -0.21, 2.02], "O107": [-2.44, 1.69, -1.12], "O108": [-1.19, 3.45, -0.01], "O200": [1.27, -2.53, 2.33], "Si82": [0.69, 2.24, -2.88], "Si83": [-2.07, -0.64, -3.12], "Si99": [-1.68, -3.5, -0.33], "Si97": [-2.7, 2.83, 0.0], "Si89": [-3.49, 0.68, -1.86], "O197": [-3.2, 2.08, 1.34], "O172": [1.15, 1.62, 3.58], "Si90": [-0.48, 3.79, -1.5], "Si84": [0.77, -3.19, -3.07], "Ge103": [3.44, -2.89, 0.07]}}], "hydrogen's_vibrations_in_r²SCAN": {"charge": "0", "stretches_with_only_that_bond's_atoms_moving_per_cm": [{"bond": "Si100–H106", "length_angstrom": 1.49, "with_H": {"harmonic": 2183, "anharmonic_fundamental": 2115}, "with_D": {"harmonic": 1570, "anharmonic_fundamental": 1535}}], "harmonic_modes_of_its_H_with_all_other_atoms_held_per_cm": [583, 614, 2147], "their_zero_point_energy_eV": {"H": 0.207, "D": 0.147}}, "run_times": ["r²SCAN relaxation in our DFT code, 29 runs (207 to 209 atoms): 37 to 507 s each on 16 vCPUs (AMD EPYC, AMD EPYC 9755, AMD EPYC 9R45, Intel Xeon, Intel Xeon 6975P-C, Intel Xeon Platinum 8488C).", "search of the defect's forms with the learned potential PET-MAD, 4 runs (207 to 209 atoms): 158 to 233 s each on 16 vCPUs (AMD EPYC, Intel Xeon).", "r²SCAN single point with a search for lower states in our DFT code, 8 runs (207 to 209 atoms): 87 to 319 s each on 16 vCPUs (AMD EPYC, AMD EPYC 9755, AMD EPYC 9R45, Intel Xeon 6975P-C).", "r²SCAN rough single points on the proposed forms in our DFT code, 8 runs (207 to 209 atoms): 15 to 177 s each on 16 vCPUs (AMD EPYC, AMD EPYC 9755, Intel Xeon, Intel Xeon 6975P-C).", "HSE06 relaxation in our DFT code, 11 runs (207 to 209 atoms): 195 to 1,357 s each on 16 vCPUs (AMD EPYC, AMD EPYC 9755, AMD EPYC 9R45, Intel Xeon, Intel Xeon 6975P-C).", "HSE06 single point with a search for lower states in our DFT code, 2 runs (208 atoms): 30 to 34 s each on one H100.", "HSE06 single point with a search for lower states in our DFT code, 3 runs (207 atoms): 27 to 33 s each on one H200.", "HISS single point with a search for lower states in our DFT code, 4 runs (207 to 208 atoms): 46 to 58 s each on one H200.", "TASK single point with a search for lower states in our DFT code, 4 runs (207 to 208 atoms): 86 to 239 s each on 16 vCPUs (AMD EPYC).", "r²SCAN relaxation in our DFT code (208 atoms): 10 s on one H100.", "relaxations with a learned potential, and not DFT, 7 runs (208 to 209 atoms): 3 to 8 s each on one shared H100.", "HSE06 relaxation in our DFT code (208 atoms): 14 s on one H100.", "HISS single point with a search for lower states in our DFT code (208 atoms): 44 s on one H100.", "r²SCAN displacements of hydrogen in our DFT code (208 atoms): 429 s on 16 vCPUs (AMD EPYC 9755).", "HSE06 single point with a search for lower states in our DFT code, 3 runs (209 atoms): 539 to 1,024 s each on 32 vCPUs (AMD EPYC 9755, Intel Xeon)."]}